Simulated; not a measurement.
{"formula": "Sc5Sb2As2", "space_group": "Cmce", "property": "magnetic ground state among collinear orders", "method": {"name": "r²SCAN", "program": "dft", "known_error": "On metals with no moment on V to Ni or in an f shell in our tests, it told rightly whether a magnet has a net moment or is an antiferromagnet in 4 of 7, gave moments to 7 of 18 that have no magnetic order, and made weak magnets' moments several times too large. Its competing phases and elements may have used any of our builds. Put on one zero, their energies agreed within 0.13 meV per atom in nine of ten, but about one magnetic run in fifty ended in another state."}, "notes": ["The moments are spins alone, and a site's is that within a sphere whose radius is about 0.4 of its atom's shortest bond.", "A label such as Sc1 counts that element's sites, in the structure's order.", "The values with spin–orbit coupling rest on a further run, with no atom moved and the spins started along c. All the others leave it out.", "The polarisation is averaged over about 0.1 eV.", "This is the lowest state found from 14 collinear starts. The list's distances and energies, per Sc, are from rougher runs with fewer k-points, on the structure relaxed from parallel spins."], "caution": "Some of these results are doubtful; see the notes after them.", "values": {"magnetic_order": "ferromagnetic", "kind_of_order_is_decided_in_this_method": true, "net_moment_μB_per_formula_unit": 2.55, "magnetisation_T": 0.15, "site_moments_μB": {"Sc1": 0.41, "Sc2": 0.29, "Sb": -0.04, "As": -0.04}, "spin_polarisation_at_fermi_level_percent": 11, "with_spin_orbit": {"sizes_of_spin_moments_μB": {"Sc": {"from": 0.29, "to": 0.41}}, "net_spin_moment_μB_per_formula_unit": 2.51}, "without_it_on_the_same_k_points": {"sizes_of_spin_moments_μB": {"Sc": {"from": 0.29, "to": 0.41}}, "net_spin_moment_μB_per_formula_unit": 2.5}, "list_of_orders": [{"order": "parallel spins", "energy_meV_per_magnetic_atom": 0}, {"order": "spins opposed in half of the Sc1–Sc1 pairs at 5.29 Å (0.2 μB on only 3/5 of the Sc)", "energy_meV_per_magnetic_atom": 11.4}, {"order": "another order (0.2 μB on only 1/5 of the Sc)", "energy_meV_per_magnetic_atom": 12.2}, {"order": "no moments", "energy_meV_per_magnetic_atom": 12.4}]}, "structure": {"cell": {"a": 14.094, "b": 7.484, "c": 7.484}, "sites": [["Sc", "4a", 0, 0, 0], ["Sc", "16g", 0.1255, 0.154, 0.3425], ["Sb", "8d", 0.2033, 0, 0], ["As", "8f", 0, 0.1486, 0.6454]], "relaxed_in": "r²SCAN", "starting_structure": "a calculated one from the Alexandria database"}, "ground_state": {"method": "r²SCAN", "program": "dft", "energy_above_hull_meV_per_atom": 60}, "notes_on_the_results": {"notes": ["By their coarse meshes of k-points, the list's energies can be several meV off.", "DFT often gives a metal weak moments that the real one lacks, so this one's may not be real.", "It isn't a half-metal: the minority spin has a gap of 0.26 eV, but the Fermi level lies 0.18 eV above it."]}}